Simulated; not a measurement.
{"guest": "Pt", "face": "Ru(0001)", "about": "Pt in place of Ru, from the face inwards. That bears on whether it gathers at the face of a growing film of Ru, or is buried in it. The face was cut from the crystal with a = 2.71, c = 4.28 Å.", "method": "Plane-wave PAW DFT in VASP 6.6.1, with its usual datasets at 450 eV. rev-vdW-DF2 made the structures, from the proposals of the learned potential PET-MAD. RPBE, BEEF-vdW and r²SCAN+rVV10 are single points on those, with all lengths scaled to each one's own lattice. The face is an ideal one, in a small cell with no other defect, and energies are electronic unless they say otherwise. The slab is Ru54, 10.6 Å thick with its lowest 18 atoms held, in a cell of 0.57 nm² by 24.2 Å. Its k-mesh is 3×3 for structures and 4×4 shifted for energies, which are extrapolated from a Gaussian smearing of 0.2 eV, and have a dipole correction. The slab's runs have no spin, and each state was tested for a magnet from one start in rev-vdW-DF2. Against rev-vdW-DF2's, lengths are +0.9% in RPBE, +0.8% in BEEF-vdW, -0.3% in r²SCAN+rVV10. The guest is counted from solid Pt, and the atom that it replaces from solid Ru.", "search": "One Ru atom was replaced in each of 3 of its planes. At each site, PET-MAD relaxed 32 starts up to 1.5 Å off the site, and DFT the lowest one or two that stayed within 2.4 Å of it and left the other atoms on theirs. Any structure in which whole planes of the film had slid was set aside, even if lower, since these values are for the unfaulted film. The guest may be lower between the atoms, on top of the face, or where a neighbour has filled the site, none of which is sought here, and nor is any barrier.", "known_errors": ["Our check against measurements, mostly quoted ones, had only lone atoms in pure metals, with no halogen and only two on a lattice site. It added the interstitials' zero-point energies. For the deepest H's energy against the enthalpy of solution in the bulk, in 14 cases (H), rev-vdW-DF2 was off by a mean 0.11 eV (24% of their mean size), and by 21% in the changes between them, which met our mark. The first figure is 42% in RPBE, 52% in BEEF-vdW and 23% in r²SCAN+rVV10. For the face's state against the deepest, beside the enthalpy of segregation, in 15 cases (C, S, Si and H), rev-vdW-DF2 was off by a mean 0.29 eV (23% of their mean size), and by 56% in the changes between them, which missed our mark. The first figure is 25% in RPBE, 25% in BEEF-vdW and 30% in r²SCAN+rVV10. Those on a lattice site were off by 0.70 eV (50%) and 0.75 eV (79%), against measurements that we had marked beforehand as weak.", "In random samples, the differences between a case's states and tops moved by a mean 0.01 eV (1% of their mean size) and at most 0.10 eV, in 174 cases, with two more k-points each way in rev-vdW-DF2. Lone atoms' formation energies then moved by a mean 0.01 eV (1% of their mean size) and at most 0.14 eV, in 171 cases. The Bader charges' grid wasn't tested.", "Our DFT code, a second code with its own datasets, differed on the energies between states and tops by a mean 0.02 eV (1% of their mean size) and at most 0.14 eV, in 122 cases, and in r²SCAN+rVV10 by a mean 0.02 eV (1% of their mean size) and at most 0.15 eV, in 122 cases. It didn't repeat the formation energies.", "On lattice sites, a larger slab moved those differences in rev-vdW-DF2 by a mean 0.11 eV (13% of their mean size) and at most 0.53 eV, in 18 cases, and the formation energies by a mean 0.09 eV (5% of their mean size) and at most 0.59 eV, in 20 cases.", "Between the atoms, a larger slab moved those differences in rev-vdW-DF2 by a mean 0.08 eV (4% of their mean size) and at most 0.37 eV, in 9 cases, and the formation energies by a mean 0.05 eV (4% of their mean size) and at most 0.20 eV, in 9 cases.", "With three times the starts, on the same potential, 1 of 119 states and 1 of 15 tops were new or over 0.05 eV lower."], "sites": [{"site_under_the_outermost_atoms_Å": 0.0, "the_guest_lies": "in the site", "formation_energy_eV": {"rev-vdW-DF2": -0.65, "RPBE": -0.66, "BEEF-vdW": -0.63, "r²SCAN+rVV10": -0.69, "range": "0.06 eV, 9% of their mean size", "signs": "agree"}, "energy_over_that_at_4.2_Å_eV": {"rev-vdW-DF2": -0.58, "RPBE": -0.6, "BEEF-vdW": -0.61, "r²SCAN+rVV10": -0.6, "range": "0.03 eV, 5% of their mean size", "signs": "agree"}, "in_rev-vdW-DF2": {"move_off_the_site_Å": 0.13, "height_over_the_clean_face's_outermost_atoms_Å": 0.13, "nearest_neighbours_Å": {"Ru": [2.7, 2.7, 2.7, 2.74, 2.74, 2.74, 2.74, 2.74, 2.74]}, "bader_charge_e": -0.52, "largest_move_of_a_film_atom_Å": 0.03, "it_and_its_neighbours_Å": "Pt 0.00 0.00 0.13; Ru -1.35 0.78 -2.07; Ru 0.00 -1.56 -2.07; Ru 1.35 0.78 -2.07; Ru -1.37 -2.37 0.00; Ru -1.37 2.37 0.00; Ru 1.37 -2.37 0.00; Ru 1.37 2.37 0.00; Ru -2.74 0.00 0.00; Ru 2.74 0.00 0.00"}}, {"site_under_the_outermost_atoms_Å": 2.1, "the_guest_lies": "in the site", "formation_energy_eV": {"rev-vdW-DF2": 0.27, "RPBE": 0.27, "BEEF-vdW": 0.3, "r²SCAN+rVV10": 0.29, "range": "0.03 eV, 11% of their mean size", "signs": "agree"}, "energy_over_that_at_4.2_Å_eV": {"rev-vdW-DF2": 0.34, "RPBE": 0.33, "BEEF-vdW": 0.32, "r²SCAN+rVV10": 0.38, "range": "0.06 eV, 18% of their mean size", "signs": "agree"}, "in_rev-vdW-DF2": {"move_off_the_site_Å": 0.01, "height_over_the_clean_face's_outermost_atoms_Å": -2.07, "nearest_neighbours_Å": {"Ru": [2.64, 2.64, 2.64, 2.67, 2.67, 2.67, 2.73, 2.73, 2.73, 2.73, 2.73, 2.73]}, "bader_charge_e": -0.44, "largest_move_of_a_film_atom_Å": 0.05, "it_and_its_neighbours_Å": "Pt 0.00 0.00 -2.07; Ru -1.39 -0.80 0.03; Ru 0.00 1.60 0.03; Ru 1.39 -0.80 0.03; Ru 1.37 -0.79 -4.22; Ru -1.37 -0.79 -4.22; Ru 0.00 1.58 -4.22; Ru -1.36 2.37 -2.05; Ru -1.37 -2.37 -2.05; Ru 1.37 -2.37 -2.05; Ru 1.36 2.37 -2.05; Ru -2.73 0.00 -2.05; Ru 2.73 0.00 -2.05"}}, {"site_under_the_outermost_atoms_Å": 4.2, "the_guest_lies": "in the site", "formation_energy_eV": {"rev-vdW-DF2": -0.07, "RPBE": -0.06, "BEEF-vdW": -0.02, "r²SCAN+rVV10": -0.08, "range": "0.06 eV, of values near zero", "signs": "too near zero to tell"}, "in_rev-vdW-DF2": {"move_off_the_site_Å": 0.01, "height_over_the_clean_face's_outermost_atoms_Å": -4.2, "nearest_neighbours_Å": {"Ru": [2.68, 2.68, 2.68, 2.68, 2.68, 2.68, 2.74, 2.74, 2.74, 2.74, 2.74, 2.74]}, "bader_charge_e": -0.5, "largest_move_of_a_film_atom_Å": 0.03, "it_and_its_neighbours_Å": "Pt 0.00 0.00 -4.20; Ru -1.36 0.79 -2.03; Ru 1.36 0.79 -2.03; Ru 0.00 -1.57 -2.03; Ru 1.37 0.79 -6.37; Ru 0.00 -1.58 -6.37; Ru -1.37 0.79 -6.37; Ru 2.74 0.00 -4.19; Ru 1.37 2.37 -4.19; Ru -1.37 2.37 -4.19; Ru 1.37 -2.37 -4.19; Ru -1.37 -2.37 -4.19; Ru -2.74 0.00 -4.19"}}], "run_times": ["rev-vdW-DF2 single points on a crystal at several volumes in VASP, 2 runs (1 to 2 atoms): 353 to 370 s each on 16 vCPUs (AMD EPYC, Intel Xeon).", "RPBE single points on a crystal at several volumes in VASP, 2 runs (1 to 2 atoms): 21 to 45 s each on 16 vCPUs (AMD EPYC).", "BEEF-vdW single points on a crystal at several volumes in VASP, 2 runs (1 to 2 atoms): 384 to 467 s each on 16 vCPUs (AMD EPYC).", "r²SCAN+rVV10 single points on a crystal at several volumes in VASP, 2 runs (1 to 2 atoms): 132 s each on 16 vCPUs (AMD EPYC).", "a search with the learned potential PET-MAD, 4 runs (54 atoms): 44 to 59 s each on 16 vCPUs (AMD EPYC, Intel Xeon).", "rev-vdW-DF2 relaxation of a slab in VASP, with the learned potential PET-MAD choosing the steps, 5 runs (54 atoms): 933 to 1,210 s each on 16 vCPUs (AMD EPYC).", "rev-vdW-DF2 single point on a slab in VASP, with Bader's charges by critic2, 4 runs (54 atoms): 486 to 756 s each on 16 vCPUs (AMD EPYC, Intel Xeon).", "RPBE, BEEF-vdW and r²SCAN+rVV10 single points on a slab in VASP, 4 runs (54 atoms): 2,312 to 5,718 s each on 16 vCPUs (AMD EPYC, Intel Xeon).", "rev-vdW-DF2 test for spin in VASP, 4 runs (54 atoms): 1,513 to 2,623 s each on 16 vCPUs (AMD EPYC, Intel Xeon)."]}